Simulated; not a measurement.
{"formula": "Rb2(OH)Br", "space_group": "P2_1/m", "property": "relaxed structure and formation energy", "method": {"name": "r²SCAN+rVV10", "program": "dft", "known_error": "On compounds with a large volume per atom in our tests, it missed measured formation enthalpies by 0.06 eV per atom and volumes by 1.7% on average. Its competing phases and elements may have used one too. Put on one zero, their energies agreed within 0.13 meV per atom in nine of ten, but about one magnetic run in fifty ended in another state."}, "notes": ["A learned potential took the relaxation's first steps, and DFT finished it. No distortion of lower symmetry was looked for, except any that an order of spins or orbitals brings, so the crystal may be unstable against one.", "The hull is built from a list of measured and predicted phases of these elements, in the same method. Most of those were relaxed by a learned potential and then loosely by DFT, which in a few left the potential's cell as it was.", "The formation energy leaves out zero-point energy, which matters with so much hydrogen.", "A label such as Rb1 counts that element's sites, in the structure's order.", "The formation energy is relative to bcc Rb, O₂ molecules, H₂ molecules and solid Br₂.", "Our list of phases has no other structure of this formula, so none was compared.", "The gap in r²SCAN+rVV10 is typically 20 to 30% too narrow, by our tests."], "values": {"formation_energy_eV_per_atom": -1.659, "energy_above_hull_meV_per_atom": 9, "cohesive_energy_eV_per_atom": 3.32, "band_gap_eV": 4.03, "gap_is_direct": false, "least_direct_gap_eV": 4.05, "density_g_per_cm3": 3.49, "volume_Å3_per_atom": 25.46, "magnetic_order": "none", "dimensions_of_bonding": 3, "is_polar": false, "nearest_neighbours_Å": {"O–H": 0.97, "Rb–O": 2.68, "H–Br": 3.11}, "neighbours": {"Rb1": "2 O at 2.88 Å (100° apart) and 4 Br (2 at 3.45, 1 at 3.47 and 1 at 3.51 Å) [RbO₂Br₄ octahedron, angles 73 to 100°]", "Rb2": "3 O (1 at 2.68 and 2 at 2.91 Å) and 3 Br (2 at 3.47 and 1 at 3.59 Å) [RbO₃Br₃ octahedron, angles 72 to 104°]", "O": "1 H at 0.97 Å and 5 Rb (1 at 2.68, 2 at 2.88 and 2 at 2.91 Å)", "H": "1 O at 0.97 Å, facing 2 Br at 3.11 Å (O–H···Br 135°, beyond van der Waals contact)", "Br": "2 H at 3.11 Å (bonded to other atoms) and 7 Rb at 3.45 to 3.59 Å"}, "shortest_distances_of_other_pairs_Å": {"Rb–Rb": 3.73}, "lowest_mixture_of_other_formulas": [{"formula": "RbOH", "space_group": "Cmc2_1", "share_of_atoms": 0.6, "formation_energy_eV_per_atom": -1.456, "structure_is_from": "the Materials Project"}, {"formula": "RbBr", "space_group": "Pm-3m", "share_of_atoms": 0.4, "formation_energy_eV_per_atom": -1.985, "structure_is_from": "the Materials Project"}], "energy_above_that_mixture_meV_per_atom": 9}, "structure": {"cell": {"a": 6.848, "b": 4.43, "c": 8.845, "beta": 108.38}, "sites": [["Rb", "2e", 0.207, 0.25, 0.3831], ["Rb", "2e", 0.2175, 0.25, 0.9643], ["O", "2e", 0.808, 0.25, 0.8291], ["H", "2e", 0.6595, 0.25, 0.7886], ["Br", "2e", 0.6764, 0.25, 0.3016]], "relaxed_in": "r²SCAN+rVV10", "before_relaxation": {"source": "a calculated one from the Materials Project", "space_group": "P2_1/m", "cell": {"a": 6.941, "b": 4.479, "c": 8.907, "beta": 108}, "sites": [["Rb", "2e", 0.2066, 0.25, 0.3816], ["Rb", "2e", 0.2149, 0.25, 0.9632], ["O", "2e", 0.8102, 0.25, 0.8309], ["H", "2e", 0.6636, 0.25, 0.7926], ["Br", "2e", 0.6756, 0.25, 0.3025]]}}, "notes_on_the_results": {"notes": ["The RbBr in the mixture lies 3 meV per atom below its usual form, which is in space group Fm-3m (COD 9009737).", "The relaxed crystal is itself among the listed phases, one from the Materials Project, and the Materials Project or the COD lists a sample in its space group.", "No moments survive from a start with parallel spins.", "The band gap is indirect, from the zone-boundary point k = (0.5, 0, 0) to Γ. The least direct gap lies at Γ. Here k is in the reciprocal axes of the conventional cell."]}, "run_times": {"relaxation_and_ground_state": ["r²SCAN+rVV10 single point, 2 runs (10 atoms): 12 s (36 k-points, spin-polarised) and 15 s (144 k-points) on 4 vCPUs (AMD EPYC).", "r²SCAN+rVV10 relaxation (10 atoms, 36 k-points, 5 steps): 5 s on 16 vCPUs (AMD EPYC).", "r²SCAN+rVV10 single point with band energies (10 atoms, 36 k-points, bands at 96 k-points): 9 s on 16 vCPUs (AMD EPYC).", "r²SCAN+rVV10 single point with band energies (10 atoms, 36 k-points, bands at 37 k-points): 12 s on 4 vCPUs (AMD EPYC).", "Together these used 6.3 vCPU-minutes."]}}